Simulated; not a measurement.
{"formula": "IrAuSn2", "space_group": "P-3m1", "property": "relaxed structure and formation energy", "method": {"name": "r²SCAN", "program": "dft", "known_error": "On alloys and other crystals with few anions or none in our tests, it missed measured formation enthalpies by 0.05 eV per atom and volumes by 1.5% on average. Its competing phases and elements may have used one too. Put on one zero, their energies agreed within 0.13 meV per atom in nine of ten, but about one magnetic run in fifty ended in another state."}, "notes": ["A learned potential took the relaxation's first steps, and DFT finished it. No distortion of lower symmetry was looked for, except any that an order of spins or orbitals brings, so the crystal may be unstable against one.", "The values with spin–orbit coupling rest on a further run, with no atom moved. All the others leave it out.", "The hull is built from a list of measured and predicted phases of these elements, in the same method. Most of those were relaxed by a learned potential and then loosely by DFT, which in a few left the potential's cell as it was.", "In our tests the cohesive energies of 22 transition metals missed by 0.4 eV per atom on average, and a compound carries its elements' errors in proportion.", "The states at the Fermi level are averaged over about 0.1 eV.", "The formation energy is relative to fcc Ir, fcc Au and grey Sn.", "Our list of phases has no other structure of this formula, so none was compared.", "r²SCAN puts grey tin, the reference for Sn, about 0.1 eV per atom too far below white tin, the metal (against the real difference in Mehl et al., arXiv:2010.07168). So a metal's formation energy can be about 0.1 eV too high for each Sn atom, as our fit to measured intermetallics also finds, with a wide scatter. That changes its energy above the hull only where elemental Sn is a competing phase."], "structure": {"cell": {"a": 4.194, "c": 5.506}, "sites": [["Ir", "1a", 0, 0, 0], ["Au", "1b", 0, 0, 0.5], ["Sn", "2d", "1/3", "2/3", 0.2186]], "relaxed_in": "r²SCAN", "before_relaxation": {"source": "a calculated one from the Open Quantum Materials Database", "space_group": "P-3m1", "cell": {"a": 4.239, "c": 5.556}, "sites": [["Ir", "1a", 0, 0, 0], ["Au", "1b", 0, 0, 0.5], ["Sn", "2d", "1/3", "2/3", 0.2186]]}}, "values": {"formation_energy_eV_per_atom": -0.22, "energy_above_hull_meV_per_atom": 4, "cohesive_energy_eV_per_atom": 4.49, "band_gap_eV": 0.0, "states_at_fermi_level_per_eV_per_atom": 0.38, "unenhanced_sommerfeld_coefficient_mJ_per_K2_per_mol_of_atoms": 0.9, "density_g_per_cm3": 12.41, "volume_Å3_per_atom": 20.96, "magnetic_order": "none", "formation_energy_with_spin_orbit_eV_per_atom": -0.214, "band_gap_with_spin_orbit_eV": 0.0, "states_at_fermi_level_with_spin_orbit_per_eV_per_atom": 0.39, "dimensions_of_bonding": 3, "is_polar": false, "nearest_neighbours_Å": {"Ir–Sn": 2.7, "Ir–Au": 2.75}, "neighbours": {"Ir": "6 Sn at 2.70 Å and 2 Au at 2.75 Å", "Au": "2 Ir at 2.75 Å and 6 Sn at 2.87 Å", "Sn": "3 Ir at 2.70 Å, 3 Au at 2.87 Å and 3 Sn at 3.41 Å"}, "lowest_mixture_of_other_formulas": [{"formula": "IrSn2", "space_group": "Fm-3m", "share_of_atoms": 0.75, "formation_energy_eV_per_atom": -0.298, "structure_is_from": "the Materials Project"}, {"formula": "Au", "share_of_atoms": 0.25}], "energy_above_that_mixture_meV_per_atom": 4}, "notes_on_the_results": {"notes": ["The relaxed crystal is itself among the listed phases, one from OQMD.", "No lower state came from starting with parallel or opposed spins."]}, "run_times": {"relaxation_and_ground_state": ["The learned potential PET-MAD, first guess at the structure, which DFT may not use (4 atoms): 11 s on 4 vCPUs (AMD EPYC).", "r²SCAN single point, 8 runs: from 6 s (4 atoms, 486 k-points, light settings) to 15 s (8 atoms, 243 k-points, spin-polarised, light settings) on 4 vCPUs (AMD EPYC), summing to 76 s.", "r²SCAN single point, 2 runs (8 atoms, 288 k-points, spin-polarised, light settings): 11 to 16 s each on 16 vCPUs (AMD EPYC).", "r²SCAN relaxation (4 atoms, 525 k-points, 6 steps): 16 s on 4 vCPUs (AMD EPYC).", "r²SCAN relaxation (4 atoms, 2,916 k-points, 6 steps): 11 s on 16 vCPUs (AMD EPYC).", "r²SCAN single point with band energies (4 atoms, 700 k-points, bands at 304 k-points): 20 s on 4 vCPUs (AMD EPYC).", "r²SCAN single point with density of states (4 atoms, 2,112 k-points): 17 s on 4 vCPUs (AMD EPYC).", "r²SCAN+SOC single point with density of states (4 atoms, 2,112 k-points): 21 s on 16 vCPUs (AMD EPYC).", "Together these used 25 vCPU-minutes."]}}